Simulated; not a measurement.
{"formula": "IrSn2", "space_group": "Fm-3m", "property": "relaxed structure and ground state", "method": {"name": "LAK", "program": "VASP 6.6.1", "in_general": "The crystal is relaxed with density functional theory in VASP, a plane-wave PAW code, using LAK, a meta-GGA functional, with spin. DFT starts from a learned potential's guess (PET-MAD or PET-OMat) where that lies near the starting structure, and from the starting structure too where the guess goes far. A few collinear magnetic orders are tried wherever a moment survives, and the relaxation keeps the starting symmetry unless such an order lowers it. All this is at 0 K, for perfectly ordered crystals, without zero-point energy, spin–orbit coupling, a Hubbard U or long-range dispersion forces. VASP gives the energies, forces and stresses, and our own optimiser moves the atoms and the cell, with the stress corrected for the finite cutoff."}, "values": {"volume_Å3_per_atom": 22.24, "density_g_per_cm3": 10.69, "formation_energy_eV_per_atom": -0.232, "band_gap_eV": 0.0, "magnetic_order": "none"}, "structure": {"cell": {"a": 6.438}, "sites": [["Ir", "4a", 0, 0, 0], ["Sn", "8c", 0.25, 0.25, 0.25]], "relaxed_in": "LAK", "starting_structure": "a measured one from the Crystallography Open Database", "before_relaxation": {"space_group": "Fm-3m", "cell": {"a": 6.338}, "sites": [["Ir", "4a", 0, 0, 0], ["Sn", "8c", 0.25, 0.25, 0.25]]}}, "measured": ["Measured at an unlisted temperature: a = 6.338 Å (Wyckoff, Crystal Structures, volume 1, 1963; COD 9009019). The relaxed volume is 4.8% larger."], "notes_on_the_results": {"notes": ["Relaxed IrSn₂: space group Fm-3m, 3 atoms in the primitive cell, 22.24 Å³ per atom, 10.69 g/cm³", "Neighbours: Ir has 8 Sn at 2.79 Å [cube]. Sn has 4 Ir at 2.79 Å and 6 Sn at 3.22 Å.", "Formation energy: −0.232 eV per atom, from fcc Ir (space group Fm-3m) and grey Sn (space group Fd-3m).", "Magnetism: no moments. No lower state came from starting with parallel spins.", "Band gap (LAK): none, so it is a metal. The density of states at the Fermi level, averaged over about 0.1 eV, is 0.41 per eV per atom."]}, "run_times": {"this_calculation": ["VASP, LAK single point, 3 runs (3 atoms, light settings): from 40 s (4×4×4 k-mesh, spin-polarised) to 1.8 min (7×7×7 k-mesh, spin-polarised) on 4 vCPUs (AMD EPYC), summing to 3.3 min.", "The learned potential PET-OMat, finite-difference Hessian to precondition DFT's relaxation, 2 runs (3 atoms): 7 to 13 s each on 4 vCPUs (Intel Xeon).", "VASP, LAK relaxation, 2 runs (3 atoms, 3 steps): 2.6 min (7×7×7 k-mesh) and 5.1 min (12×12×12 k-mesh) on 4 vCPUs.", "VASP, LAK single point with band energies (3 atoms, 9×9×9 k-mesh, bands at 72 k-points): 1.9 min on 4 vCPUs (AMD EPYC).", "Together these used 53 vCPU-minutes."]}}